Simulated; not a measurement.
{"formula": "ZrRuTe", "space_group": "F-43m", "property": "refractive index and optical absorption", "method": {"name": "r²SCAN by independent particles, moved to HSE06's gap, without excitons, local fields, phonons or spin–orbit coupling", "program": "dft", "known_error": "In our tests on 54 crystals with direct gaps over 1.2 eV, it missed the refractive index measured below the gap by 3% on average, while Abbe numbers were about a quarter too high, and absorption near the edge was often only half the measured."}, "notes": ["The onsets share the error of HSE06's gap. In our tests on 13 compounds of Ru, Rh or Os without moments, to which it gave under 2.3 eV, HSE06's gap was always wider than the measured one, by 0.35 eV on average.", "The remaining notes are on the crystal's structure and ground state.", "The gap in r²SCAN is typically 20 to 30% too narrow, by our tests."], "caution": "Some of these results are doubtful; see the notes after them.", "values": {"refractive_index_at_long_wavelengths": 3.87, "electronic_permittivity": 15.0, "refractive_index_at_589_nm": 4.69, "abbe_number": null, "onset_of_direct_absorption_at_1_per_μm_eV": 1.84, "onset_above_band_gap_eV": 0.09, "onset_of_direct_absorption_at_10_per_μm_eV": 2.62, "direct_absorption_at_589_nm_per_μm": 2.9, "efficiency_of_an_ideal_solar_cell_0.5_μm_thick_by_direct_absorption_percent": 24.6}, "structure": {"cell": {"a": 6.292}, "sites": [["Zr", "4a", 0, 0, 0], ["Ru", "4c", 0.25, 0.25, 0.25], ["Te", "4b", 0.5, 0.5, 0.5]], "relaxed_in": "r²SCAN", "starting_structure": "a calculated one from the Open Quantum Materials Database"}, "ground_state": {"method": "r²SCAN", "program": "dft", "energy_above_hull_meV_per_atom": 0, "magnetic_order": "none"}, "notes_on_the_results": {"notes": ["Every transition is moved up by 0.29 eV, which makes the least direct gap 1.75 eV, as in HSE06. That is also its band gap.", "The transition across r²SCAN's least direct gap, at Γ, is allowed: its Kane energy 2|p|²/m is 1.52 eV, as a mean over polarisations. That is summed over the 3 transitions within about 0.03 eV of the lowest.", "Up to 9 eV, the mean ε₂, smoothed, has peaks of 28 at 3.4 eV, 23 at 4.1 eV, 9.0 at 6.1 eV and 12 at 7.1 eV.", "Light of 589 nm lies above the direct gap, so the index there is the real part of a complex one, which we haven't tested and which can change fast with the wavelength. The index rises by 1.0569 from 656 to 486 nm, for an Abbe number of 3.5, which doesn't count, since the crystal absorbs at or near those wavelengths.", "Sunlight (AM1.5G) offers 21.0 mA/cm² above the band gap of 1.75 eV, of which a film 500 nm thick on a mirror, with no reflection at its front, absorbs 18.4. With only the radiative loss of a perfect absorber with that gap, a film's efficiency would be 24.6%.", "Spin–orbit coupling, which is left out, narrows the least direct gap by 0.05 eV, and may move the onsets by as much."]}, "run_times": {"this_property": ["HSE06 single point with band energies (3 atoms, 6×6×6 k-mesh, bands at 2 k-points): 14 s on 16 vCPUs (AMD EPYC).", "r²SCAN single point with independent-particle optics, 2 runs (3 atoms, 7×7×7 k-mesh): 5 s (1 k-point for the optics, 16 empty bands) and 10 s (23 empty bands) on 4 vCPUs (AMD EPYC).", "Together these used 4.7 vCPU-minutes."]}}